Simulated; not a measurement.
{"property": "how strain changes a point defect's energies", "host": "zinc-blende CdTe", "formula": "CdTe", "defect": "In on a site of Cd paired with a vacancy of Te", "symbol": "In_Cd–v_Te", "method": "Plane-wave PAW DFT, in a supercell of 256 sites with one k-point away from Γ, Gaussian smearing of 0.01 eV and no symmetry, at 0 K and without vibrations, dispersion or spin–orbit coupling. Each charge starts from its own lowest site, structure and spin, which a search of many sites, rebonded shapes and random moves had found in r²SCAN and HSE06, without strain and with an older build. Other low shapes or spins were tried again here, and any that came lower was taken. HSE06 relaxed the atoms to 0.005 eV/Å without strain, and to 0.01 at each strain of the series. DD-r²SCAN and r²SCAN each moved the atoms again, without strain. Each method has its own lattice and elastic constants, and its cutoff's middle is 390 eV in HSE06, 450 eV in DD-r²SCAN and 450 eV in r²SCAN. DD-r²SCAN is a dielectric-dependent global hybrid on r²SCAN, whose 13.3% of exact exchange is the inverse of r²SCAN's optical permittivity. Each relaxed cell was searched for lower electronic states. A strained one starts from the unstrained structure and magnetic order, so another form may come lower under strain. Dipoles come from the stress less the perfect supercell's, averaged over the defect's own symmetry. Charged formation energies have Kumagai and Oba's correction, with r²SCAN's static permittivity and its slope in the strain. Their dipoles take the band edge's own slope, in place of the program's estimated offset.", "known_error": "Against measurements, and as a share of their mean size, HSE06 missed the volumes of 12 dopants in Si, Ge, GaAs and diamond by 20% on average, the pressure shifts of 16 levels in Si, Ge, GaAs and InP by 19%, and the traceless dipoles of 6 defects in Si and diamond by 26%, with every clear sign right. Most of those levels' shifts are largely the band's own. No other host was checked, and so no oxide or nitride.", "definitions": "Strain and stress are positive in tension. The conventional cell's a lies along x and its b in the plane of x and y, and tensors are listed as xx, yy, zz, yz, xz and xy. The elastic dipole is minus the formation energy's slope in the strain, with the atoms' chemical potentials fixed. The relaxation volume is that energy's slope in the pressure, where 1 Å³ is 6.24 meV/GPa. It's the crystal's change of volume at a fixed number of sites. An atom's listed neighbours are only its nearest, and may leave out bonds that are over about a tenth longer. So these volumes and the series leave out the new site that a vacancy's atom may take elsewhere, which its formation volume and enthalpy would include. A charged defect's values depend on where its electrons go, and have the Fermi level tied to the valence band's top unless they name the conduction band. Where a strain splits either edge, dipoles and slopes take its mean, while the series takes the highest valence state and the lowest conduction one. Under biaxial strain the crystal is a film on the named plane with a free face, and under uniaxial stress a bar along the named direction with free sides, both by linear elasticity. Slopes are for the printed orientation under each equivalent plane or direction. The series takes at each sign the one that lowers the energy most, as if the defect could turn. Each charge is oriented and turned by itself, so the difference of two charges' printed slopes needn't be a level's.", "notes": ["At the charge +3: In the search this pair lay above its separated parts at every Fermi level, so it isn't bound, and would last only while they can't move.", "At a biaxial strain of -2% in HSE06, the charge -1 may have changed its form, as an atom moved 1.02 Å and its energy is 34 meV lower than the stresses account for."], "host_crystal": {"space_group": "F-43m", "a_b_c_Å": {"HSE06": [6.564, 6.564, 6.564], "DD-r²SCAN": [6.542, 6.542, 6.542], "r²SCAN": [6.557, 6.557, 6.557]}, "volume_per_atom_Å3": {"HSE06": 35.35, "DD-r²SCAN": 34.99, "r²SCAN": 35.25}, "bulk_modulus_GPa": {"HSE06": 40, "DD-r²SCAN": 42, "r²SCAN": 40}, "elastic_constants_in_HSE06_GPa": {"C11": 52, "C12": 33, "C44": 20}, "band_gap_eV": {"HSE06": 1.5, "DD-r²SCAN": 1.83, "r²SCAN": 1.17}, "gap_under_pressure_meV_per_GPa": {"HSE06": 86.0, "DD-r²SCAN": 83.7, "r²SCAN": 79.7}, "dipole_to_add_per_unit_charge_for_the_conduction_band_in_HSE06_eV": [3.4, 3.4, 3.4, 0.0, 0.0, 0.0]}, "states": [{"charge": 3, "net_spin_μB": 0, "structure_in_HSE06": {"point_group_within_0.04_Å": "3m", "in_words": "One In has 3 Te at 2.74 Å, and lies 0.82 Å from a site of Cd, which in the perfect crystal has 4 neighbours at a mean 2.84 Å. A site of Te, which in the perfect crystal has 4 neighbours at a mean 2.84 Å, is empty, with 3 Cd at 3.58 Å and 1 In at 3.66 Å from its middle. The host's other largest moves are Cd by 0.73 Å, Cd by 0.73 Å and Cd by 0.73 Å.", "nearest_atoms_Å": ["In 1.06 -1.06 -1.06", "Te -1.08 -2.27 -2.27", "Te 2.27 1.08 -2.27", "Te 2.27 -2.27 1.08", "Cd -3.13 3.13 -0.99", "Cd -3.13 -0.99 3.13", "Cd 0.99 3.13 3.13"]}, "Bader_charges_and_volumes_in_HSE06": "In +0.85 e and 28.6 Å³; the perfect host's Cd +0.63 e and 24.9 Å³; the perfect host's Te -0.63 e and 45.7 Å³", "elastic_dipole_eV": {"HSE06": [12.6, 12.6, 12.6, 0.5, -0.5, -0.5], "DD-r²SCAN": [12.9, 12.9, 12.9, 0.6, -0.6, -0.6], "r²SCAN": [12.7, 12.7, 12.7, 0.5, -0.5, -0.5]}, "relaxation_volume_Å3": {"HSE06": 51.2, "DD-r²SCAN": 49.5, "r²SCAN": 50.4}, "relaxation_volume_with_the_Fermi_level_at_the_conduction_band_Å3": {"HSE06": 92.5, "DD-r²SCAN": 89.7, "r²SCAN": 88.6}, "slopes_of_the_formation_energy": {"meV_per_%_of_biaxial_strain": {"(0 0 1), (0 1 0), (1 0 0)": {"HSE06": -89, "DD-r²SCAN": -85, "r²SCAN": -83}}, "meV_per_%_of_strain_under_uniaxial_stress": {"[1 1 0], [0 1 -1], [1 0 1]": {"HSE06": -38, "DD-r²SCAN": -37, "r²SCAN": -36}, "[1 -1 0], [1 0 -1], [0 1 1]": {"HSE06": -50, "DD-r²SCAN": -48, "r²SCAN": -47}}}}, {"charge": 1, "net_spin_μB": 0, "structure_in_HSE06": {"point_group_within_0.04_Å": "3m", "in_words": "One In has 3 Te at 3.12 Å, and lies 0.90 Å from a site of Cd, which in the perfect crystal has 4 neighbours at a mean 2.84 Å. A site of Te, which in the perfect crystal has 4 neighbours at a mean 2.84 Å, is empty, with 1 In at 1.94 Å and 3 Cd at 3.46 Å from its middle. The host's other largest moves are Cd by 0.62 Å, Cd by 0.62 Å and Cd by 0.62 Å.", "nearest_atoms_Å": ["In -0.56 0.56 -0.56", "Te -2.64 -0.47 -2.64", "Te -2.64 2.64 0.47", "Te 0.47 2.64 -2.64", "Cd -1.47 -2.54 2.54", "Cd 2.54 1.47 2.54", "Cd 2.54 -2.54 -1.47"]}, "Bader_charges_and_volumes_in_HSE06": "In +0.45 e and 44.4 Å³", "elastic_dipole_eV": {"HSE06": [2.6, 2.6, 2.6, 0.1, -0.1, 0.1], "DD-r²SCAN": [2.0, 2.0, 2.0, 0.1, -0.1, 0.1], "r²SCAN": [1.8, 1.8, 1.8, 0.1, -0.1, 0.1]}, "relaxation_volume_Å3": {"HSE06": 10.6, "DD-r²SCAN": 7.5, "r²SCAN": 7.2}, "relaxation_volume_with_the_Fermi_level_at_the_conduction_band_Å3": {"HSE06": 24.4, "DD-r²SCAN": 20.9, "r²SCAN": 19.9}, "slopes_of_the_formation_energy": {"meV_per_%_of_biaxial_strain": {"(0 0 1), (0 1 0), (1 0 0)": {"HSE06": -18, "DD-r²SCAN": -13, "r²SCAN": -12}}, "meV_per_%_of_strain_under_uniaxial_stress": {"[1 1 0], [1 0 -1], [0 1 1]": {"HSE06": -11, "DD-r²SCAN": -8, "r²SCAN": -7}, "[1 -1 0], [0 1 -1], [1 0 1]": {"HSE06": -8, "DD-r²SCAN": -5, "r²SCAN": -5}}}}, {"charge": -1, "net_spin_μB": 0, "structure_in_HSE06": {"point_group_within_0.04_Å": "m", "in_words": "One In has 3 Te at 3.10 to 3.19 Å and 2 Cd at 3.71 Å, and lies 0.82 Å from a site of Cd, which in the perfect crystal has 4 neighbours at a mean 2.84 Å. A site of Te, which in the perfect crystal has 4 neighbours at a mean 2.84 Å, is empty, with 1 In at 2.07 Å, 2 Cd at 2.18 Å and 1 Cd at 3.39 Å from its middle. The host's other largest moves are Cd by 0.92 Å, Cd by 0.92 Å, Cd by 0.55 Å and Te by 0.41 Å.", "nearest_atoms_Å": ["In 0.54 0.69 0.54", "Cd -1.55 -2.37 0.43", "Cd 0.42 -2.37 -1.55", "Te 2.75 2.62 -0.49", "Te -0.49 2.62 2.75", "Te 2.61 -0.60 2.61", "Cd -2.48 1.30 -2.48", "Te 2.48 -0.82 -3.54"]}, "Bader_charges_and_volumes_in_HSE06": "In +0.46 e and 37.3 Å³", "elastic_dipole_eV": {"HSE06": [-7.6, -4.0, -7.6, 0.9, 2.5, 0.9], "DD-r²SCAN": [-9.4, -5.2, -9.4, 1.1, 2.1, 1.1], "r²SCAN": [-9.5, -5.5, -9.5, 1.0, 2.0, 1.0]}, "relaxation_volume_Å3": {"HSE06": -26.1, "DD-r²SCAN": -30.6, "r²SCAN": -32.6}, "relaxation_volume_with_the_Fermi_level_at_the_conduction_band_Å3": {"HSE06": -39.8, "DD-r²SCAN": -44.0, "r²SCAN": -45.4}, "slopes_of_the_formation_energy": {"meV_per_%_of_biaxial_strain": {"(0 0 1), (1 0 0)": {"HSE06": 17, "DD-r²SCAN": 20, "r²SCAN": 23}, "(0 1 0)": {"HSE06": 101, "DD-r²SCAN": 118, "r²SCAN": 116}}, "meV_per_%_of_strain_under_uniaxial_stress": {"[1 1 0], [0 1 1]": {"HSE06": 0, "DD-r²SCAN": -1, "r²SCAN": 1}, "[1 -1 0], [0 1 -1]": {"HSE06": 17, "DD-r²SCAN": 21, "r²SCAN": 22}, "[1 0 -1]": {"HSE06": 76, "DD-r²SCAN": 80, "r²SCAN": 79}, "[1 0 1]": {"HSE06": 24, "DD-r²SCAN": 38, "r²SCAN": 38}}}}], "levels": [{"transition": "(+3/+1)", "above_the_valence_band_eV": {"HSE06": 0.38, "DD-r²SCAN": 0.41, "r²SCAN": 0.07}, "growth_of_its_distance_from_the_valence_band_meV_per_GPa": {"HSE06": -127, "DD-r²SCAN": -131, "r²SCAN": -135}, "growth_of_its_distance_from_the_conduction_band_meV_per_GPa": {"HSE06": 213, "DD-r²SCAN": 215, "r²SCAN": 214}}, {"transition": "(+1/-1)", "above_the_valence_band_eV": {"HSE06": 1.48, "DD-r²SCAN": 1.52, "r²SCAN": 1.13}, "growth_of_its_distance_from_the_valence_band_meV_per_GPa": {"HSE06": -114, "DD-r²SCAN": -119, "r²SCAN": -124}, "growth_of_its_distance_from_the_conduction_band_meV_per_GPa": {"HSE06": 200, "DD-r²SCAN": 203, "r²SCAN": 204}}], "agreement_of_the_methods": "Each of the defect's volumes and slopes has 3 methods. Of the 20 that aren't close to zero, they agree on every sign, and their range is a median 10% of the largest size. They agree on the order of the charges' volumes.", "series_in_HSE06": {"hydrostatic_pressure": {"volume_change_%": [-1.5, 0.0, 1.5], "pressure_GPa": [0.61, 0.0, -0.57], "band_gap_eV": [1.552, 1.501, 1.45], "charge_+3": {"change_in_formation_energy_meV": [188, 0, -190], "the_same_at_the_conduction_band_meV": [343, 0, -342], "mean_distance_from_In_to_its_3_nearest_Te_Å": [2.734, 2.743, 2.751], "mean_distance_from_an_empty_site_of_Te_to_its_neighbours_Å": [3.558, 3.596, 3.635]}, "charge_+1": {"change_in_formation_energy_meV": [31, 0, -48], "the_same_at_the_conduction_band_meV": [82, 0, -98], "mean_distance_from_In_to_its_3_nearest_Te_Å": [3.099, 3.116, 3.134], "mean_distance_from_an_empty_site_of_Te_to_its_neighbours_Å": [3.013, 3.08, 3.139]}, "charge_-1": {"change_in_formation_energy_meV": [-114, 0, 82], "mean_distance_from_In_to_its_3_nearest_Te_Å": [3.122, 3.133, 3.149], "mean_distance_from_an_empty_site_of_Te_to_its_neighbours_Å": [2.391, 2.455, 2.511]}, "(+3/+1)_above_the_valence_band_eV": [0.296, 0.375, 0.446], "(+1/-1)_above_the_valence_band_eV": [1.41, 1.482, 1.547], "notes": ["At +1.5%, (+1/-1) lies in the conduction band, so the charge -1 isn't stable in the gap there, though the supercell holds it."]}, "biaxial_strain_on_(0 0 1)_unless_another_is_named": {"strain_%": [-2.0, -1.0, 0.0, 1.0, 2.0], "stress_GPa": [-0.88, -0.43, 0.0, 0.41, 0.79], "volume_change_per_unit_strain": 0.7, "band_gap_eV": [1.487, 1.497, 1.501, 1.427, 1.356], "rise_of_the_valence_top_beyond_its_mean_slope_meV": [56, 27, 0, 48, 92], "what_spin–orbit_coupling_would_add_to_that_rise_meV": [2, 1, 0, -23, -43], "charge_+3": {"change_in_formation_energy_meV": [320, 163, 0, 51, 76], "the_same_at_the_conduction_band_meV": [279, 152, 0, -170, -358], "mean_distance_from_In_to_its_3_nearest_Te_Å": [2.735, 2.739, 2.743, 2.747, 2.751], "mean_distance_from_an_empty_site_of_Te_to_its_neighbours_Å": [3.561, 3.577, 3.596, 3.615, 3.633]}, "charge_+1": {"change_in_formation_energy_meV": [61, 38, 0, 23, 29], "the_same_at_the_conduction_band_meV": [48, 34, 0, -50, -115], "mean_distance_from_In_to_its_3_nearest_Te_Å": [3.101, 3.108, 3.116, 3.125, 3.134], "mean_distance_from_an_empty_site_of_Te_to_its_neighbours_Å": [3.017, 3.05, 3.08, 3.109, 3.139]}, "charge_-1": {"plane": ["(0 1 0)", "(0 1 0)", null, "(0 0 1)", "(0 0 1)"], "change_in_formation_energy_meV": [-384, -144, 0, -37, -79], "mean_distance_from_In_to_its_3_nearest_Te_Å": [3.038, 3.135, 3.133, 3.143, 3.154], "mean_distance_from_an_empty_site_of_Te_to_its_neighbours_Å": [2.245, 2.413, 2.455, 2.482, 2.511]}, "(+3/+1)_above_the_valence_band_eV": [0.246, 0.313, 0.375, 0.362, 0.352], "(+1/-1)_above_the_valence_band_eV": [1.26, 1.391, 1.482, 1.452, 1.428], "notes": ["At +1% and +2%, (+1/-1) lies in the conduction band, so the charge -1 isn't stable in the gap there, though the supercell holds it."]}, "uniaxial_stress_along_[1 1 0]_unless_another_is_named": {"strain_%": [-1.0, 0.0, 1.0], "stress_GPa": [-0.42, 0.0, 0.41], "volume_change_per_unit_strain": 0.35, "band_gap_eV": [1.472, 1.501, 1.464], "rise_of_the_valence_top_beyond_its_mean_slope_meV": [40, 0, 24], "what_spin–orbit_coupling_would_add_to_that_rise_meV": [-18, 0, -5], "charge_+3": {"direction": ["[1 1 0]", null, "[1 -1 0]"], "change_in_formation_energy_meV": [154, 0, 19], "the_same_at_the_conduction_band_meV": [68, 0, -91], "mean_distance_from_In_to_its_3_nearest_Te_Å": [2.74, 2.743, 2.744], "mean_distance_from_an_empty_site_of_Te_to_its_neighbours_Å": [3.588, 3.596, 3.606]}, "charge_+1": {"direction": ["[1 -1 0]", null, "[1 1 0]"], "change_in_formation_energy_meV": [44, 0, 10], "the_same_at_the_conduction_band_meV": [15, 0, -27], "mean_distance_from_In_to_its_3_nearest_Te_Å": [3.113, 3.116, 3.122], "mean_distance_from_an_empty_site_of_Te_to_its_neighbours_Å": [3.065, 3.08, 3.094]}, "charge_-1": {"direction": ["[1 0 -1]", null, "[1 1 0]"], "change_in_formation_energy_meV": [-120, 0, -32], "mean_distance_from_In_to_its_3_nearest_Te_Å": [3.127, 3.133, 3.134], "mean_distance_from_an_empty_site_of_Te_to_its_neighbours_Å": [2.452, 2.455, 2.475]}, "(+3/+1)_above_the_valence_band_eV": [0.32, 0.375, 0.371], "(+1/-1)_above_the_valence_band_eV": [1.4, 1.482, 1.461]}}, "run_times": ["r²SCAN relaxation and search for lower states of the perfect supercell, in the DFT code (256 atoms): 874 s on 32 vCPUs (Intel Xeon).", "r²SCAN relaxation, in the DFT code, 8 runs (255 atoms): 352 to 965 s each on 32 vCPUs (AMD EPYC 9755).", "HSE06 relaxation and search for lower states of the perfect supercell, in the DFT code (256 atoms): 171 s on one H100.", "HSE06 relaxation and search for lower states, in the DFT code, 4 runs (255 atoms): 174 to 231 s each on one H100.", "HSE06 relaxations and searches for lower states under strain of the perfect supercell, in the DFT code, 6 runs (256 atoms): 313 to 651 s each on one H100.", "HSE06 relaxations and searches for lower states under strain, in the DFT code, 3 runs (255 atoms): 1,315 to 1,434 s each on one H100.", "HSE06 relaxation, in the DFT code, 2 runs (255 atoms): 47 to 69 s each on one H100.", "DD-r²SCAN relaxation and search for lower states of the perfect supercell, in the DFT code (256 atoms): 246 s on one H100.", "DD-r²SCAN relaxation and search for lower states, in the DFT code, 3 runs (255 atoms): 264 to 274 s each on one H100.", "r²SCAN relaxation and search for lower states, in the DFT code, 3 runs (255 atoms): 834 to 927 s each on 32 vCPUs (AMD EPYC 9755)."]}